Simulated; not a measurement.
{"subject": "Segregation of S in place of Ni to the coincidence interface of Pnma NiSi(010) with Ta-terminated WC-type TaN(0001)", "series": ["Guests in place of Ni at the coincidence interface of Pnma NiSi(010) with Ta-terminated WC-type TaN(0001), in which the guest changes", "S in place of Ni at the interfaces of NiSi (MnP type), in which the other material or the faces that meet changes"], "method": "Plane-wave PAW r²SCAN, at a cutoff of 510 eV, with no spin–orbit coupling, zero-point energy or entropy. The periodic cell has 277 sites and one guest for every 1.42 nm² of the interface, 7.6 Å from its images. Its size is fixed, and its second interface, whose atoms are held, is 12.4 Å away across the NiSi. The learned potential PET-MAD proposed forms at the interface from 97 starts. r²SCAN relaxed 8 of those forms, mostly the likeliest to be lowest. The perfect crystal, in a cell of 96 sites, was searched likewise. Throughout, the perfect crystal included, the guest replaces one Ni atom. It may prefer another sort of site, which isn't compared here. A guest beside a vacancy wasn't tried, and a large one may lie lower there. Nor was it tried on the sites of the TaN or inside that, where it may lie lower. Relaxations ran to 0.015 eV/Å, looser than the program's default, on 3 k-points with a Gaussian smearing of 0.25 eV. Each energy is a single point on 19 k-points, at a smearing of 0.15 eV, with a search for lower electronic states, extrapolated to no smearing. In those the program solves a few k-points and interpolates to the rest, which isn't its default, and the search's trials take a coarser mesh. The other cells' meshes are about as dense. The other methods are such single points on r²SCAN's lowest structures, scaled to their own volume of NiSi: PBEsol (480 eV, lengths × 0.9978) and RPBE (480 eV, lengths × 1.0162). Neighbours are an element's atoms up to 1.25 times as far as its nearest. A segregation energy is a form's energy less that of the guest's lowest form in the perfect crystal, so a negative one means that the interface binds it. Whether the guest would dissolve or precipitate isn't tested.", "known_errors": "In our tests on 6 cases at interfaces, twice the area moved the lowest segregation energy by 0.04 eV on average (8% of the mean size, and at most 0.11 eV), and the change in the work of separation by 0.07 eV on average (8% of the mean size, and at most 0.18 eV). Harder searches on other potentials found a form over 0.05 eV lower, in the bulk or at the interface, in none of 20 random cases, and on the faces in 4 of 20. None of those tests had a compound wire or SiO2. ", "lab_check": "Too few measurements could be compared to pass or fail our segregation energies at interfaces. Against the only one, a loosely measured enthalpy at Al's interface with Al₂O₃, r²SCAN bound the guest too weakly, by 57% of the measured size.", "clean_interface": {"method": "r²SCAN", "surface_cells_of_wire_and_partner": [5, 19], "angle_between_their_shortest_lattice_vectors_deg": 7.4, "wire_strain_percent": 0, "partner_principal_strains_percent": [3.5, -3.0], "wire_thickness_A": 12.4, "partner_thickness_A": 10.9, "wire_atoms_in_a_full_layer": 20, "wire_atoms_added_at_the_interface": 4, "wires_outer_layers": [{"atoms": 24, "spacing_from_the_partners_first_layer_A": 2.2}], "pairs_across_the_interface": {"Ni-N": {"shortest_A": 3.49}, "Ni-Ta": {"shortest_A": 2.49, "within_3.53_A": {"pairs_per_nm2": 27.4, "mean_A": 2.88}}, "Si-N": {"shortest_A": 3.63}, "Si-Ta": {"shortest_A": 2.53, "within_3.37_A": {"pairs_per_nm2": 25.3, "mean_A": 2.79}}}, "work_of_separation_J_m2": 4.55, "parted_face": "The faces keep the interface's own arrangement or number of atoms, so they aren't both perfect.", "work_of_adhesion_against_a_perfect_face_J_m2": 4.51, "work_of_parting_one_layer_within_the_wire_J_m2": 3.08, "found_by": "learned potentials' searches over translations and the number of the wire's formula units, with the lowest forms relaxed in r²SCAN. The orientation and termination were chosen, and the interface was kept sharp.", "antisites": "The clean interface already has Si near a site of the crystal's Ni (1.1 Å from the plane). Sites here are named by their atoms in the clean cell. So a guest or vacancy in such an atom's place is really on the other sublattice, and its binding includes that antisite's removal, while the other element in its place restores the crystal's order."}, "in_the_perfect_crystal": [{"form": "in place of Ni", "r²SCAN": {"site_without_the_guest": {"neighbours": "6 Si at a mean 2.34 Å and 4 Ni at a mean 2.67 Å", "Voronoi_volume_A3": 11.5}, "guest_off_that_site_A": 0.6, "guest_to_neighbours_A": {"Si": [2.2, 2.2, 2.37, 2.52], "Ni": [2.22]}, "guest_Voronoi_volume_A3": 13.3, "largest_move_of_the_host_A": 0.32, "guest_Bader_charge_e": -1.46}}], "at_the_interface": [{"form": "in place of Ni, 0.7 Å from the plane (the roomiest site)", "such_places_per_nm2": 0.7, "r²SCAN": {"site_without_the_guest": {"neighbours": "4 Si at a mean 2.39 Å, 3 Ni at a mean 2.58 Å and 3 Ta at a mean 2.85 Å", "Voronoi_volume_A3": 13.2}, "guest_off_that_site_A": 0.74, "guest_to_neighbours_A": {"Ni": [2.21], "Ta": [2.38, 2.41, 2.58], "Si": [2.73, 2.8, 2.8, 3.03, 3.16, 3.26]}, "guest_Voronoi_volume_A3": 14.4, "largest_move_of_the_host_A": 0.38, "guest_Bader_charge_e": -1.04, "segregation_energy_eV": -2.71}}, {"form": "in place of Ni, 1.1 Å from the plane", "such_places_per_nm2": 0.7, "r²SCAN": {"site_without_the_guest": {"neighbours": "3 Si at a mean 2.31 Å, 3 Ni at a mean 2.52 Å and 3 Ta at a mean 2.80 Å", "Voronoi_volume_A3": 12.6}, "guest_off_that_site_A": 0.33, "guest_to_neighbours_A": {"Ni": [2.25, 2.49], "Si": [2.38, 2.67, 2.78], "Ta": [2.47, 2.47]}, "guest_Voronoi_volume_A3": 13.8, "largest_move_of_the_host_A": 0.32, "guest_Bader_charge_e": -1.1, "segregation_energy_eV": -2.52}}, {"form": "in place of Ni, 0.5 Å from the plane", "such_places_per_nm2": 0.7, "r²SCAN": {"site_without_the_guest": {"neighbours": "5 Si at a mean 2.42 Å, 3 Ni at a mean 2.63 Å and 3 Ta at a mean 2.95 Å", "Voronoi_volume_A3": 12.7}, "guest_off_that_site_A": 1.19, "guest_to_neighbours_A": {"Ta": [2.37, 2.38, 2.44], "Ni": [2.59, 2.96, 3.13], "Si": [2.61, 2.78, 2.99, 3.14], "N": [3.09]}, "guest_Voronoi_volume_A3": 15.4, "largest_move_of_the_host_A": 1.11, "guest_Bader_charge_e": -1.06, "segregation_energy_eV": -2.22}}, {"form": "in place of Ni, 1.1 Å from the plane", "such_places_per_nm2": 0.7, "r²SCAN": {"site_without_the_guest": {"neighbours": "5 Si at a mean 2.38 Å, 2 Ni at a mean 2.68 Å and 3 Ta at a mean 2.80 Å", "Voronoi_volume_A3": 12.8}, "guest_off_that_site_A": 0.55, "guest_to_neighbours_A": {"Ni": [2.38], "Ta": [2.43, 2.45, 2.45], "Si": [2.54, 2.65, 2.76, 3.05], "N": [3.17]}, "guest_Voronoi_volume_A3": 14.6, "largest_move_of_the_host_A": 0.51, "guest_Bader_charge_e": -1.12, "segregation_energy_eV": -2.16}}, {"form": "in place of Ni, 0.9 Å from the plane", "such_places_per_nm2": 0.7, "r²SCAN": {"site_without_the_guest": {"neighbours": "6 Si at a mean 2.36 Å, 2 Ni at a mean 2.66 Å and 2 Ta at a mean 2.92 Å", "Voronoi_volume_A3": 12.0}, "guest_off_that_site_A": 1.09, "guest_to_neighbours_A": {"Ni": [2.16], "Si": [2.33, 2.47], "Ta": [2.48, 2.49, 2.85]}, "guest_Voronoi_volume_A3": 14.3, "largest_move_of_the_host_A": 0.52, "guest_Bader_charge_e": -1.28, "segregation_energy_eV": -1.99}}, {"form": "in place of Ni, 0.6 Å from the plane", "such_places_per_nm2": 0.7, "r²SCAN": {"site_without_the_guest": {"neighbours": "4 Si at a mean 2.35 Å, 3 Ni at a mean 2.57 Å and 3 Ta at a mean 2.85 Å", "Voronoi_volume_A3": 12.5}, "guest_off_that_site_A": 0.88, "guest_to_neighbours_A": {"Si": [2.37, 2.59], "Ni": [2.41, 2.94], "Ta": [2.42, 2.47, 2.56], "N": [3.23]}, "guest_Voronoi_volume_A3": 14.7, "largest_move_of_the_host_A": 0.83, "guest_Bader_charge_e": -1.15, "segregation_energy_eV": -1.9}}, {"form": "in place of Ni, 0.4 Å from the plane (the tightest site)", "such_places_per_nm2": 0.7, "r²SCAN": {"site_without_the_guest": {"neighbours": "3 Si at a mean 2.22 Å, 4 Ni at a mean 2.52 Å and 3 Ta at a mean 2.66 Å", "Voronoi_volume_A3": 11.2}, "guest_off_that_site_A": 0.69, "guest_to_neighbours_A": {"Ni": [2.15], "Ta": [2.31, 2.38, 2.4], "Si": [2.35, 2.68, 2.9]}, "guest_Voronoi_volume_A3": 12.4, "largest_move_of_the_host_A": 0.32, "guest_Bader_charge_e": -1.22, "segregation_energy_eV": -1.24}}], "lowest_form": {"segregation_energy_eV": {"r²SCAN": -2.71, "PBEsol": -2.65, "RPBE": -2.47}, "agreement": "The methods agree on the sign. In r²SCAN, PBEsol and RPBE the interface binds the guest. They span 0.24 eV, or 9% of the largest."}, "cohesion": {"method": "The cell is parted between its two materials by 13 Å of vacuum, with a dipole correction, and relaxed. The change in the work of separation is the guest's energy on the faces less that in its lowest form at the interface (Rice and Wang's measure), so a positive one strengthens it and a negative one embrittles it. This is ideal brittle parting, with no plasticity, and it matters only as far as the guest gathers there. r²SCAN relaxed 4 forms on the faces, all but one from the potential. The two materials stay joined at the cell's second interface.", "lab_check": "This sort missed its lab check, of the sign of a guest's effect on adhesion. With the guest in the lowest form that counted on either face, r²SCAN (in some cases r²SCAN+rVV10) had the right sign in 12 of 13 cases where it lowers a measured adhesion, and in 6 of 11 where it raises one (3 of 11 before we found values on oxides' faces unsound, and stopped counting them). With the guest kept on the wire's face those were 9 of 13 and 9 of 11. Most of the measurements are loose, and a bare face can be far more reactive than a real one.", "doubts": ["Some of these results are doubtful; see the notes after them."], "with_the_guest_on_the_face_of_the_wire": {"form": "0.9 Å beyond the outermost plane of the face of NiSi, with one Ni site left empty 1.8 Å away", "r²SCAN": {"site_without_the_guest": {"neighbours": "3 Si at a mean 2.20 Å and 4 Ni at a mean 2.52 Å"}, "guest_off_that_site_A": 1.81, "guest_to_neighbours_A": {"Si": [2.25, 2.26], "Ni": [2.34]}, "largest_move_of_the_host_A": 0.27, "guest_Bader_charge_e": -1.14, "change_in_work_function_eV": 0.02, "segregation_energy_eV": -5.26}, "change_in_work_of_separation_eV_per_guest": {"r²SCAN": -2.55, "PBEsol": -2.28, "RPBE": -2.23}, "at_this_coverage": {"r²SCAN": {"J_m2": -0.29, "percent_of_the_clean_work": -6.3}}, "agreement": "The methods agree on the sign. In r²SCAN, PBEsol and RPBE it lowers the work of this parting, which isn't the easiest. They span 0.32 eV, or 13% of the largest."}, "with_the_guest_on_the_face_of_the_other_material": {"form": "1.7 Å beyond the outermost plane of the face of TaN, with one Ni site left empty on the other face", "r²SCAN": {"site_without_the_guest": {"neighbours": "3 Si at a mean 2.20 Å and 4 Ni at a mean 2.52 Å"}, "guest_to_neighbours_A": {"Ta": [2.43, 2.47, 2.5], "N": [3.18]}, "largest_move_of_the_host_A": 0.2, "guest_Bader_charge_e": -1.05, "change_in_work_function_eV": 0.02, "segregation_energy_eV": -7.3}, "change_in_work_of_separation_eV_per_guest": {"r²SCAN": -4.59, "PBEsol": -4.23, "RPBE": -4.26}, "at_this_coverage": {"r²SCAN": {"J_m2": -0.52, "percent_of_the_clean_work": -11.4}}, "agreement": "The methods agree on the sign. In r²SCAN, PBEsol and RPBE it lowers the work of separation of the interface. They span 0.36 eV, or 8% of the largest."}, "notes_on_the_results": {"doubts": ["In r²SCAN, on the faces, the cell without the guest is magnetic, which may be an artefact.", "The clean NiSi parts more easily within itself, so this isn't where the joint would break, and its own atoms may also gain by staying on the other face."]}}, "structure": {"about": "The lowest form at the interface, relaxed in r²SCAN, in Å, from the guest outwards. The interface is normal to z.", "cell": [[5.11, 5.57, 0.0], [-15.33, 11.14, 0.0], [-0.8, 1.39, 23.283]], "atoms": "S 0.00 0.00 0.00; Ni -1.69 1.34 -0.47; Ta -1.25 -1.04 1.74; Ta -0.09 1.66 1.75; Ta 1.80 -0.69 1.71; Si 2.60 0.69 -0.46; Si -1.46 0.03 -2.39; Si 1.63 -2.24 -0.44; Ni 0.17 -1.69 -2.43; Si -0.93 -2.84 -0.54; Si -3.08 -0.51 -0.51; N 0.20 -0.03 3.18; Ni 1.61 2.80 -0.34; Si 1.28 1.79 -2.41; Si -0.68 3.45 -0.32; Ta -3.08 1.27 1.81; Ta 0.72 -3.37 1.67; Ni -2.28 -2.07 -2.34; Ta 2.88 1.92 1.79; Ni 0.11 0.54 -3.96; N -0.86 -2.66 3.21; Ni 2.65 -2.29 -2.42; N -2.77 -0.34 3.25; Si 3.45 -0.06 -2.55; N -1.69 2.29 3.23; N 1.28 2.60 3.22; Si 4.06 -1.74 -0.48; N 2.09 -2.37 3.16; N 3.18 0.25 3.20; Ni -2.35 3.21 -2.19; Si 1.68 -1.08 -4.11; Ni 0.26 3.98 -2.29; Ni -3.89 2.46 -0.23; Si 0.93 -3.89 -2.45; Ta -4.17 -1.28 1.78; Ta -2.00 3.95 1.79; Si -0.80 2.71 -3.88; Ta -1.14 -1.01 4.63; Ni -2.52 1.22 -4.02; Ta -0.06 1.63 4.64; Si -4.10 1.69 -2.30; Ta 1.83 -0.71 4.61; Ni 4.95 0.52 -0.81; Si -0.88 -2.86 -4.07; Ni 2.39 -4.44 -0.64; Ta 3.70 -3.04 1.72; Ni 2.61 1.16 -4.22; Ta 4.80 -0.43 1.73; Ni -5.15 0.31 -0.57; Si -3.33 -0.98 -4.01; Si -3.32 4.61 -0.37; Ta -3.03 1.33 4.67; Ta 0.76 -3.35 4.61; Ta 2.90 1.92 4.64; Si -1.55 -0.09 -5.65; Ni 5.14 -1.57 -2.46; N -0.62 4.95 3.25; Ni 0.09 -1.64 -5.77; N -4.64 2.04 3.24; N 1.04 -5.02 3.19; Si -1.59 5.42 -2.20; N 0.22 -0.03 6.06; Si 0.96 1.77 -5.73; Ta -5.98 1.05 1.80; Ta -4.10 -1.31 4.66; N 5.10 -2.07 3.17; Si 4.68 -4.35 -0.35; Ta -1.95 3.97 4.67; Ni -5.11 0.46 -3.90; Ta -4.94 3.77 1.77; Ta 2.66 -5.63 1.78; Si 4.16 -2.87 -4.12; Ni 2.50 -4.42 -4.11; Ni 5.09 0.48 -4.18; Si -6.10 2.58 -0.40; Si 6.54 -1.05 -0.48; Ni -2.46 -2.28 -5.75; Ta 3.72 -3.05 4.61; Ta 4.79 -0.41 4.62; N -0.85 -2.66 6.07; N -2.74 -0.33 6.10; N -3.57 4.67 3.26; N -1.67 2.31 6.10; N 1.30 2.61 6.08; Ni -5.08 3.91 -2.09; Ni 2.62 -2.31 -5.84; Si -3.47 4.49 -3.77; Si 3.48 -0.14 -5.87; N 2.11 -2.37 6.05; Ni 0.09 3.97 -5.57; N 3.18 0.26 6.06; Ni -2.49 3.29 -5.51; N 4.02 -4.71 3.22; Si 3.44 -5.65 -2.40; Si 0.95 -3.83 -5.84; Si -4.20 1.79 -5.55; Si 5.81 -3.78 -2.37; Ni -0.06 0.50 -7.38; Ta 6.75 -2.73 1.67; Ta -3.79 6.30 1.80; Ni 3.76 -6.58 -0.29; Si -6.03 2.66 -3.76; Ta -5.97 1.05 4.68; Ta -1.12 -1.00 7.52; Ta -0.04 1.63 7.51; Ta -4.90 3.69 4.68; Si -0.90 2.71 -7.20; Ta 1.84 -0.71 7.51; Ni -2.59 1.20 -7.22; Si 1.63 -1.06 -7.54; Ta 2.65 -5.68 4.64; Ni -7.73 1.16 -0.55; N -0.59 4.95 6.11; Si -1.64 5.46 -5.49; Ni 5.16 -1.64 -5.79; N 1.03 -5.01 6.06; N -4.63 2.02 6.12; Si 6.76 -1.05 -4.03; Ni -5.07 6.11 -0.42; Ta 5.63 -5.36 1.80; Ni 2.49 1.14 -7.52; Si -0.93 -2.93 -7.44; Si -3.45 -0.95 -7.29; N 5.07 -2.07 6.06; Ni 4.99 -5.09 -4.05; Ni 7.56 -2.32 -2.22; Ta -3.01 1.33 7.55; Ta 0.76 -3.35 7.50; Ta 2.91 1.93 7.51; Ni -6.91 4.59 -0.22; Ni 6.99 -4.56 -0.48; N -7.56 1.73 3.26; Ni -5.09 3.93 -5.46; N -3.55 4.66 6.13; N -6.51 4.39 3.24; Ta 6.69 -2.75 4.62; Ni -7.71 3.25 -2.18; N 3.99 -4.71 6.07; Ni -7.72 1.14 -3.80; Ta -4.08 -1.30 7.55; Ta -7.83 3.37 1.79; Si -4.28 7.28 -2.16; Ta -1.93 3.97 7.55; Ta -3.81 6.33 4.69; Ni -5.19 5.99 -3.83; Si 3.46 -5.69 -5.77; N 8.06 -1.77 3.19; N 6.98 -4.40 3.22; Ni -5.18 0.51 -7.19; Ta 3.71 -3.05 7.49; Ta 4.79 -0.41 7.51; N 0.27 -0.02 8.92; Si -6.83 5.50 -2.23; Ta 5.62 -5.38 4.65; Ni 5.09 0.45 -7.49; Ni 2.57 -4.42 -7.50; Si 4.26 -2.92 -7.49; Si 6.00 -3.82 -5.68; Si -3.46 4.56 -7.12; Ni 5.01 -7.33 -2.30; Si 6.15 -6.82 -0.37; Si -1.72 -0.03 -9.05; Ni -0.09 -1.66 -9.09; Si 0.76 1.85 -9.04; Ta -6.77 6.10 1.78; N -0.85 -2.67 8.94; N -1.63 2.29 8.93; N -2.71 -0.33 8.97; N 1.34 2.63 8.94; Si 8.82 -3.29 -0.49; N -5.40 7.02 3.25; N 2.10 -2.37 8.92; N 3.17 0.27 8.93; Ni 7.52 -4.43 -3.90; Ni -2.64 -2.23 -9.03; Ta -5.97 1.04 7.57; Ni -2.52 3.32 -8.76; Ta -4.89 3.68 7.58; Ta -7.84 3.40 4.68; Ni 0.00 4.09 -8.84; Si -6.08 2.69 -7.13; N 5.92 -7.05 3.25; Ta 2.64 -5.69 7.53; Ni 7.69 -2.32 -5.66; Si 3.51 -0.14 -9.23; Ni 2.67 -2.29 -9.24; N -7.57 1.73 6.13; Ni -7.65 3.25 -5.43; N -6.49 4.38 6.12; Si -4.21 1.78 -8.83; Si 0.96 -3.80 -9.16; Si -4.23 7.30 -5.47; Si 6.80 -1.05 -7.42; Si 6.63 -6.63 -3.82; Ta -6.76 6.05 4.67; Ta 9.75 -2.44 1.79; N 8.03 -1.77 6.08; N 6.96 -4.40 6.08; N -0.56 4.94 8.98; Si -6.80 5.42 -5.50; N 1.05 -5.01 8.94; Ni 5.13 -5.11 -7.36; N -4.61 2.00 9.01; Ta 6.68 -2.74 7.52; Si 9.21 -2.94 -3.95; N 5.05 -2.06 8.92; Ta -0.01 1.66 10.34; Ta -1.05 -0.99 10.38; Ni 5.13 -7.23 -5.61; Ni -7.74 1.17 -7.11; Ta -3.81 6.33 7.58; Ta 1.86 -0.75 10.42; Si -1.74 5.57 -8.88; Ni -5.17 6.01 -7.13; Ni 5.25 -1.69 -9.13; N -3.57 4.66 9.02; Ni -0.33 0.77 -10.73; N -5.42 7.02 6.12; Ta 5.60 -5.39 7.52; Ni -5.05 3.93 -8.73; N 3.97 -4.70 8.92; Ni 2.19 1.10 -10.65; Si 1.34 -1.07 -10.80; Ta 0.76 -3.39 10.37; Ta -2.98 1.36 10.44; Ta 2.90 1.93 10.40; Ta 9.65 -2.46 4.66; Si -1.02 3.08 -10.51; Ni -2.74 1.39 -10.58; Si -1.23 -3.03 -10.70; Ta -1.95 3.92 10.39; Si -3.59 -0.83 -10.67; Ta -4.01 -1.27 10.49; Si 3.62 -5.77 -9.07; Ta 3.70 -3.05 10.35; Ni 7.62 -4.46 -7.22; Ta -7.85 3.40 7.56; Ta 4.73 -0.39 10.40; Ni -5.31 0.70 -10.51; Ta -6.77 6.04 7.55; Si 6.34 -4.06 -9.18; Si -3.67 3.81 -10.63; N -7.56 1.73 9.00; Ni 2.70 -4.45 -10.68; Ni 0.06 -5.05 -10.77; Si 6.78 -6.66 -7.18; N -6.50 4.39 8.99; N -9.45 4.09 6.10; Si 4.44 -3.00 -10.77; Ta -6.01 0.97 10.47; Ni -7.62 3.22 -8.86; Si -4.21 7.15 -8.86; Ni 7.81 -2.33 -9.02; Si 9.29 -2.97 -7.26; N 6.97 -4.40 8.94; N 8.02 -1.77 8.98; Ta -4.94 3.70 10.49; Ta 2.64 -5.68 10.47; Si -6.71 5.41 -8.80; Ta 9.64 -2.45 7.56; Ni 5.25 -7.31 -8.79; Si -6.08 2.96 -10.62; Ta 6.62 -2.74 10.38; N -5.43 7.03 9.00; Si 6.86 -1.04 -10.74; Ta -3.89 6.37 10.48; Ta 5.56 -5.32 10.34; Ni -5.07 5.76 -10.56; Ni 5.27 -5.39 -10.68; Ni -7.81 1.22 -10.56; Ta -7.85 3.40 10.43; N -9.46 4.10 8.97; Ta -6.82 6.06 10.43; Si 8.77 -3.58 -10.69; Ni 7.76 -5.74 -10.85; Si 6.34 -7.80 -10.72; Ta -5.69 8.70 10.48"}, "run_times": ["relaxations with the learned potential PET-MAD, which propose the guest's sites, 3 runs (96 to 277 atoms): 59 to 1,419 s each on 16 vCPUs (AMD EPYC).", "r²SCAN relaxation, 2 runs (96 atoms): 144 to 369 s each on 8 vCPUs (AMD EPYC, Intel Xeon).", "r²SCAN single point, with a search for lower electronic states, in the DFT code, 2 runs (96 atoms): 370 to 654 s each on 8 vCPUs (AMD EPYC).", "PBEsol stresses of the perfect crystal, for its lattice, in the DFT code (8 atoms): 54 s on 16 vCPUs (AMD EPYC).", "PBEsol single point, with a search for lower electronic states, in the DFT code, 2 runs (96 atoms): 292 to 303 s each on 8 vCPUs (AMD EPYC, Intel Xeon).", "RPBE stresses of the perfect crystal, for its lattice, in the DFT code (8 atoms): 49 s on 16 vCPUs (AMD EPYC).", "RPBE single point, with a search for lower electronic states, in the DFT code, 2 runs (96 atoms): 293 to 833 s each on 8 vCPUs (AMD EPYC, Intel Xeon).", "r²SCAN relaxation, 12 runs (277 atoms): 719 to 1,916 s each on 16 vCPUs (AMD EPYC, Intel Xeon).", "r²SCAN single point, with a search for lower electronic states, in the DFT code, 2 runs (277 atoms): 90 to 620 s each on one H200.", "r²SCAN relaxation, 7 runs (277 atoms): 22 to 35 s each on one H100.", "r²SCAN single point, with a search for lower electronic states, in the DFT code, 10 runs (277 atoms): 88 to 714 s each on one H100.", "PBEsol single point, with a search for lower electronic states, in the DFT code, 4 runs (277 atoms): 43 to 84 s each on one H100.", "PBEsol single point, with a search for lower electronic states, in the DFT code, 2 runs (277 atoms): 42 to 70 s each on one H200.", "RPBE single point, with a search for lower electronic states, in the DFT code, 4 runs (277 atoms): 46 to 93 s each on one H100.", "RPBE single point, with a search for lower electronic states, in the DFT code, 2 runs (277 atoms): 54 to 83 s each on one H200.", "r²SCAN relaxation (277 atoms): 28 s on one H200."]}